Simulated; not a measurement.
{"formula": "KYGeS4", "space_group": "P2_1", "property": "electronic permittivity and Born charges", "method": {"name": "HSE06 perturbation theory, with the ions held, on the structure from r²SCAN+rVV10", "program": "dft", "known_error": "In our tests of HSE06 on 19 crystals without moments, the electronic permittivity was typically 2% from the measured one, and at worst 35% too low."}, "notes": ["The indices and the reflectance, at normal incidence, hold well below the gap and above the vibrations, and the polarisability is by Clausius and Mossotti's relation. A single permittivity is a mean over directions, and the single index and the reflectance follow from the mean electronic permittivity. The principal indices are listed lowest first, and the birefringence is their spread.", "Tensors have x along a and y in the plane of a and b, and a Born tensor is that of the atom at its site's listed position, with a row for each direction of the field. An element's sites are numbered in the structure's order.", "The structure's stability wasn't tested in HSE06.", "The remaining notes are on the crystal's structure and ground state.", "The gap in r²SCAN+rVV10 is typically 20 to 30% too narrow, by our tests."], "structure": {"cell": {"a": 6.462, "b": 6.639, "c": 8.515, "beta": 107.81}, "sites": [["K", "2a", 0.2393, 0, 0.4375], ["Y", "2a", 0.2698, 0.0158, 0.9476], ["Ge", "2a", 0.2782, 0.4812, 0.1777], ["S", "2a", 0.0667, 0.4173, 0.9247], ["S", "2a", 0.0764, 0.4787, 0.3411], ["S", "2a", 0.4717, 0.7417, 0.7773], ["S", "2a", 0.4859, 0.752, 0.2057]], "relaxed_in": "r²SCAN+rVV10", "starting_structure": "a calculated one from the Materials Project"}, "values": {"electronic_permittivity": 4.39, "refractive_index": 2.1, "principal_refractive_indices": [1.928, 2.15, 2.198], "birefringence": 0.269, "reflectance_below_the_gap": 0.125, "electronic_polarisability_Å3_per_formula_unit": 22.0, "electronic_permittivity_tensor": [[4.83, 0, -0.06], [0, 4.62, 0], [-0.06, 0, 3.72]], "born_charges_e": [{"site": "K", "mean": 1.37, "tensor": [[1.16, 0.01, -0.01], [-0.01, 1.19, 0], [-0.09, -0.02, 1.75]]}, {"site": "Y", "mean": 3.32, "tensor": [[4.28, 0.03, -0.23], [0, 3.52, -0.08], [0.11, 0.17, 2.15]]}, {"site": "Ge", "mean": 2.35, "tensor": [[2.94, 0.04, 0.01], [-0.01, 2.51, 0.37], [-0.27, 0.01, 1.59]]}, {"site": "S1", "mean": -1.79, "tensor": [[-2.19, 0.38, -0.21], [0.38, -1.8, -0.37], [-0.16, -0.18, -1.38]]}, {"site": "S2", "mean": -1.72, "tensor": [[-2.32, 0.07, 0.14], [0.12, -1.12, 0.05], [0.28, 0.12, -1.73]]}, {"site": "S3", "mean": -1.74, "tensor": [[-1.92, 0.07, 0.07], [-0.06, -2.08, 0.21], [0.04, 0.07, -1.22]]}, {"site": "S4", "mean": -1.78, "tensor": [[-1.96, 0.03, 0.23], [-0.1, -2.22, 0.3], [0.09, 0.19, -1.16]]}]}, "ground_state": {"method": "r²SCAN+rVV10", "program": "dft", "energy_above_hull_meV_per_atom": 0, "magnetic_order": "none"}, "run_times": {"this_property": ["HSE06 single point (14 atoms, 18 k-points): 21 s on 16 vCPUs (AMD EPYC).", "HSE06 DFPT permittivity and Born charges with their ground state (14 atoms, 18 k-points, further k-points of its own for the field's response): 1.8 min on 32 vCPUs (AMD EPYC).", "Together these used 62 vCPU-minutes."]}}